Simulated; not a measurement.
{"formula": "Li2CO3", "space_group": "C2/c", "property": "a structure, formation energy and energy above competing phases from up to four learned potentials", "method": {"name": "a look by learned potentials, starting from the crystal as relaxed in r²SCAN", "program": "UPET 0.3.1; MACE 0.3.16; ASE 3.30", "run_in": "the learned potential PET-MAD", "as_run": ["Learned potentials relaxed the crystal again, with its symmetry kept, so the structure and all values here come from their relaxations and not from DFT's. They give no moments and no gap. This is PET-MAD's structure."], "in_general": "Up to four learned potentials, and not DFT, relax the crystal, its elements and its likeliest competing phases: PET-MAD 1.6 and PET-OMATPES, which learned r²SCAN, and PET-OMat and MACE-MPA-0, which learned PBE. The first that suits it gives the values. None has dispersion or tells magnetic orders apart. For nine in ten dense, nonmagnetic crystals, volume was within 1% of r²SCAN's, and energy above competing phases within 25 meV per atom. ASE relaxes each structure, and our own scripts compare their energies. A gas is taken as a solid, with a fixed correction to r²SCAN's gas in the potentials that learned that functional."}, "notes": ["potential | learned from | space group | volume (Å³ per atom) | formation energy (eV per atom) | height above the lowest mixture (meV per atom) | height above the formula's lowest other listed structure (meV per atom)", "Fixed settings of the potentials' relaxations of a crystal and its competing phases, unless a run says otherwise: BFGS moves the atoms and the cell together, in steps of up to 0.15 Å, until the forces are under 0.003 eV/Å or ten energies in a row lie within 0.04 meV per atom. It stops after 300 steps, or fewer in a cell of over 20 atoms, and has then settled only if its energy moved by under 2 meV per atom in the last fifth of those steps."], "structure": {"cell": {"a": 8.311, "b": 4.971, "c": 6.13, "beta": 114.1}, "sites": [["Li", "8f", 0.1971, 0.0522, 0.3369], ["C", "4e", 0, 0.5659, 0.25], ["O", "4e", 0, 0.8219, 0.25], ["O", "8f", 0.1468, 0.4352, 0.3136]], "relaxed_in": "r²SCAN", "starting_structure": "a measured one from the Crystallography Open Database"}, "values": {"volume_in_a_learned_potential_at_its_own_relaxed_structure_in_Å³_per_atom": 9.64, "formation_energy_in_a_learned_potential_at_its_own_relaxed_structures_in_eV_per_atom": -2.031, "energy_above_competing_phases_in_a_learned_potential_at_its_own_relaxed_structures_in_meV_per_atom": -233}, "notes_on_the_results": {"notes": ["Learned potentials relaxed the crystal again, with its symmetry kept, so the structure and all values here come from their relaxations and not from DFT's. They give no moments and no gap. This is PET-MAD's structure.", "Relaxed Li₂CO₃: space group C2/c, 12 atoms in the primitive cell, 9.64 Å³ per atom, 2.12 g/cm³", "{\"group\": \"C2/c\", \"cell\": {\"a\": 8.313, \"b\": 4.977, \"c\": 6.126, \"beta\": 114.08}, \"sites\": [[\"Li\", \"8f\", 0.1968, 0.0539, 0.3355], [\"C\", \"4e\", 0, 0.5672, 0.25], [\"O\", \"4e\", 0, 0.8229, 0.25], [\"O\", \"8f\", 0.1468, 0.437, 0.3144]]}", "Neighbours: Li has 4 O at 1.89 to 2.00 Å [LiO₄ tetrahedron, angles 94 to 116°]. C has 3 O (1 at 1.27 and 2 at 1.29 Å). O1 has 1 C at 1.27 Å and 2 Li at 1.89 Å. O2 has 1 C at 1.29 Å and 3 Li (1 at 1.94, 1 at 1.96 and 1 at 2.00 Å). The shortest Li–Li distance is 2.68 Å.", "PET-MAD | r²SCAN | C2/c | 9.64 | −2.031 | −233 | −29", "PET-OMATPES | r²SCAN | C2/c | 9.55 | −2.012 | −240 | −28", "PET-OMat | PBE | C2/c | 10.12 | −1.920 | −220 | −33", "MACE-MPA-0 | PBE | C2/c | 10.16 | −1.853 | −218 | −25", "Each potential's energies are on its own scale. It relaxed the elements too, and the listed phases that were likeliest to compete: 5 compounds of other formulas and 2 other structures of this formula. In PET-MAD the energy above these competing phases is −233 meV per atom, which is the height above the mixture.", "In each potential, the lowest mixture is 75% Li₄O(CO₃) (from the Materials Project, space group Cm) and 25% CO₂ (from Alexandria, space group Pa-3), by atoms. In each potential, the formula's lowest other listed structure is Li₂CO₃ (structure by analogy, space group P2_1/c).", "Relaxing the crystal took 13 steps in PET-MAD, 18 steps in PET-OMATPES (from PET-MAD's result), 36 steps in PET-OMat and 27 steps in MACE-MPA-0."]}, "run_times": {"this_calculation": ["The learned potentials MACE-MPA-0, PET-MAD, PET-OMat and PET-OMATPES, relaxation in each, 13 runs: from 20 s (1 atom) to 53 s (24 atoms) on 4 vCPUs, summing to 7.4 min."]}}